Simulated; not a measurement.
{"film": "amorphous InGaZnO₄", "defect": "an oxygen vacancy", "method": "Plane-wave PAW DFT in VASP 6.6.1, with the potentials In_d, Ga_d_GW, Zn, O and H, at 450 eV, in a periodic amorphous cell of about 72 metal atoms, made self-consistent at the one k-point (¼, ¼, ¼). Each run begins with a rough one in PBEsol, which in a charged cell gives a BRMIX warning, as it starts from neutral atoms. Every run is a single point at a structure that r²SCAN relaxed in our DFT code, in a cell that a learned potential had quenched. A defect's structure is a minimum from a search about one site. It needn't be the lowest there, nor its charge the stable one. The cell has one defect for about 100 O, and a uniform background cancels any charge. Its O are matched to the perfect film's by the least movement, which also names any vacant site, and a distance from the defect is from the nearest of that site and its H. The O K edge is the absorption of X-rays by one O's 1s electron, in the dipole approximation, as the mean of three polarisations. The cell is made self-consistent, without spin, with a whole 1s electron or half of one taken from that O and from the cell, in the meta-GGA r²SCAN or LAK. With that density held, the empty levels are found at four special k-points. A line's energy is its level, plus the cost in total energy of the whole hole in the same functional, plus one constant for each method, which puts crystalline ZnO's highest peak at 537.6 eV, the median of seven published spectra, which span 1.1 eV. Lines are Gaussians, 1 eV wide at half height, and there are no vibrations or excitations of a second electron. Everything is for 528 to 548 eV. The edge is where the cross-section first reaches 0.25 Mb, the mean energy is weighted by it, and a peak is a maximum that stands out by 3% of the highest. An initial-state shift is the depth of r²SCAN's 1s level with no hole, less the mean in the perfect cell. For that, the levels of the half of the atoms that lie furthest from the defect are aligned with the perfect cell's. The O is the hydroxyl's, or at a vacancy the one within 4 Å whose level the vacancy changes most, up or down. It's compared with the O at the same site of the perfect film. A film's spectrum would be the mean over all its O. In, Ga and Zn count as bonded to O within 2.65, 2.35 and 2.5 Å, and to H within 2.45, 2.2 and 2.25, and H to O within 1.3.", "film's_making": "The film is modelled by 8 cubic, periodic and stoichiometric cells of 168 atoms, with no surface and no hydrogen of their own. A learned potential cooled each from a melt, at 10 K/ps from 1,900 to 700 K, at no pressure. r²SCAN relaxed the cells to zero pressure, though a cube keeps a shear stress of about 1 GPa, and aged them: it put a vacancy (neutral, and +2) or a proton at each O, or a hydride beside each metal atom, relaxed, undid that and relaxed again, and kept any form that was over 0.04 eV lower with no O–O or metal–metal bond. A wider search can still find lower ones. A sputtered or ALD film isn't made so, and its structure may differ.", "known_errors": "At three sites in r²SCAN with a whole hole, a 3×3×3 mesh in place of the four k-points changed the cross-section by 1% on average, and moved the edge and peaks by at most 0.1 eV, though a faint peak can come or go. No larger cell was tried, and no second code has repeated a spectrum.", "lab_check": "Six measured peaks of crystalline β-Ga₂O₃, In₂O₃ and Mg(OH)₂ were compared with our nearest ones. On the scale that we had fixed beforehand, from the highest peaks of ZnO and MgO, r²SCAN's with a whole hole were 1.0 eV off on average, or 30% of the peaks' spacing, which misses our bar of 15%. That matched different peaks of MgO, so after seeing the spectra we set the scale here on ZnO alone. On it the miss is 0.5 eV (15%) with a whole hole in either functional, which is no fresh test. Half a hole does as well on the oxides, but gives no separate first peak in the hydroxide. The heights weren't checked, and we found no measured spectrum of a film like these or of a defect.", "series": "O K edges: oxygen vacancies in amorphous InGaZnO₄", "cell": {"name": "cell 7, site 105", "atoms_with_no_defect": "In24 Ga24 Zn24 O96", "side_Å": 12.85, "film's_density_g/cm³": 5.84}, "charge": "0", "metals_about_the_vacant_site_in_the_perfect_film": "In2GaZn", "atoms_within_4_Å_of_the_defect_or_described_below,_by_their_numbers_in_this_cell,_xyz_in_Å": "the vacant site: 0.00 0.00 0.00; In 20: -1.41 -0.60 1.33; In 5: 0.37 1.62 1.26; O 149: -2.23 0.01 -0.64; O 101: 0.58 -1.09 -1.97; Ga 28: -1.09 -0.29 -2.07; Zn 52: 2.15 -0.63 -0.92; O 162: 1.12 2.09 -0.74; O 119: 0.02 -2.13 1.99; O 73: 3.07 0.60 0.29; O 98: 2.11 -2.34 0.07; In 21: 0.30 -3.04 -0.87; O 163: 1.50 0.42 2.81; Zn 48: -2.45 2.08 -0.37; O 84: -0.83 1.42 -2.81; O 120: -1.38 3.10 0.98; O 85: -1.70 -2.99 -1.22; Ga 29: 0.70 2.73 -2.45; Zn 53: 0.79 -1.20 3.59; O 129: -2.48 -2.56 1.59; Ga 25: 3.01 2.37 -0.77; In 18: 3.35 -0.44 2.10", "about_this_form": ["In r²SCAN this form's highest filled level lies 0.3 to 0.7 eV under the conduction edge. ", "The perfect film here is a lower form of the cell, to which the search for this defect led."], "O": "atom 149", "is": "the most changed O within 4 Å", "neighbours_(and_how_many_O_each_metal_has)": "Ga at 1.85 Å (4 O), Zn at 2.10 Å (4 O), Zn at 2.14 Å (5 O), In at 2.22 Å (4 O)", "from_the_defect_Å": 2.32, "in_the_perfect_film": "Ga at 1.92 Å (5 O), Zn at 1.98 Å (5 O), Zn at 2.02 Å (4 O), In at 2.24 Å (6 O)", "moved_from_there_Å": 0.26, "initial-state_shift_in_r²SCAN_eV": 0.4, "of_which_the_change_from_the_perfect_film_eV": 0.58, "absorption_in_the_perfect_film": {"cross-section_in_Mb_at_every_0.5_eV_from_528_eV": {"r²SCAN, whole hole": "0.00 0.00 0.00 0.00 0.00 0.01 0.03 0.09 0.21 0.39 0.59 0.80 1.07 1.22 1.22 0.96 0.70 0.55 0.48 0.47 0.52 0.57 0.53 0.49 0.53 0.63 0.74 0.75 0.71 0.62 0.49 0.43 0.40 0.39 0.41 0.42 0.39 0.34 0.30 0.29 0.32", "r²SCAN, half a hole": "0.00 0.00 0.00 0.00 0.01 0.03 0.07 0.15 0.27 0.39 0.49 0.67 0.92 1.24 1.37 1.22 0.95 0.70 0.59 0.60 0.65 0.64 0.59 0.57 0.61 0.72 0.81 0.89 0.91 0.78 0.65 0.56 0.51 0.50 0.52 0.51 0.45 0.37 0.33 0.35 0.40", "LAK, whole hole": "0.00 0.00 0.00 0.00 0.00 0.01 0.04 0.10 0.22 0.41 0.60 0.82 1.07 1.23 1.20 0.91 0.64 0.50 0.44 0.44 0.49 0.53 0.50 0.47 0.51 0.60 0.69 0.72 0.69 0.61 0.48 0.43 0.40 0.38 0.41 0.41 0.38 0.33 0.29 0.28 0.31"}, "peaks_in_eV_(and_Mb)": {"r²SCAN, whole hole": "534.7 (1.25), 538.5 (0.57), 541.3 (0.76)", "r²SCAN, half a hole": "534.9 (1.37), 538.2 (0.66), 541.8 (0.92)", "LAK, whole hole": "534.7 (1.25), 538.5 (0.53), 541.5 (0.72)"}, "edge_eV": {"r²SCAN, whole hole": 532.12, "r²SCAN, half a hole": 531.92, "LAK, whole hole": 532.08}, "mean_energy_eV": {"r²SCAN, whole hole": 538.8, "r²SCAN, half a hole": 539.04, "LAK, whole hole": 538.76}}, "absorption_with_the_defect": {"cross-section_in_Mb_at_every_0.5_eV_from_528_eV": {"r²SCAN, whole hole": "0.00 0.00 0.00 0.00 0.00 0.01 0.04 0.13 0.28 0.45 0.62 0.66 0.94 1.50 1.62 1.27 0.95 0.70 0.52 0.42 0.43 0.49 0.48 0.41 0.37 0.36 0.38 0.40 0.45 0.50 0.51 0.44 0.37 0.35 0.37 0.40 0.39 0.36 0.32 0.30 0.30", "r²SCAN, half a hole": "0.00 0.00 0.00 0.00 0.01 0.04 0.10 0.20 0.33 0.46 0.47 0.52 0.84 1.43 1.75 1.63 1.37 1.01 0.72 0.59 0.61 0.63 0.57 0.51 0.46 0.46 0.47 0.50 0.57 0.62 0.59 0.49 0.43 0.43 0.46 0.46 0.44 0.39 0.34 0.33 0.35", "LAK, whole hole": "0.00 0.00 0.00 0.00 0.00 0.01 0.05 0.15 0.29 0.46 0.62 0.68 1.01 1.53 1.56 1.18 0.86 0.63 0.47 0.39 0.41 0.48 0.47 0.40 0.36 0.35 0.36 0.38 0.43 0.47 0.49 0.44 0.37 0.34 0.36 0.38 0.38 0.36 0.32 0.30 0.30"}, "peaks_in_eV_(and_Mb)": {"r²SCAN, whole hole": "534.8 (1.66), 538.7 (0.50), 542.8 (0.52), 545.7 (0.40)", "r²SCAN, half a hole": "535.0 (1.75), 538.4 (0.64), 542.6 (0.62)", "LAK, whole hole": "534.7 (1.63), 538.7 (0.49), 542.9 (0.49)"}, "edge_eV": {"r²SCAN, whole hole": 531.91, "r²SCAN, half a hole": 531.72, "LAK, whole hole": 531.86}, "mean_energy_eV": {"r²SCAN, whole hole": 538.33, "r²SCAN, half a hole": 538.47, "LAK, whole hole": 538.28}}, "change_from_the_perfect_film_eV": {"edge": {"r²SCAN, whole hole": -0.21, "r²SCAN, half a hole": -0.19, "LAK, whole hole": -0.22}, "mean energy": {"r²SCAN, whole hole": -0.47, "r²SCAN, half a hole": -0.58, "LAK, whole hole": -0.48}}, "run_times": ["r²SCAN ground state, with core levels and field gradients, in VASP, 2 runs (167 to 168 atoms): 837 to 941 s each on 16 vCPUs (Intel Xeon).", "r²SCAN single point with a core hole, and its absorption at that density, in VASP, 2 runs (167 to 168 atoms): 2,254 to 2,885 s each on 16 vCPUs (AMD EPYC).", "r²SCAN single point with half a core hole, and its absorption at that density, in VASP, 2 runs (167 to 168 atoms): 2,058 to 2,737 s each on 16 vCPUs (AMD EPYC).", "LAK single point with a core hole, and its absorption at that density, in VASP, 2 runs (167 to 168 atoms): 1,952 to 2,014 s each on 16 vCPUs (Intel Xeon).", "LAK ground state, with core levels and field gradients, in VASP, 2 runs (167 to 168 atoms): 750 to 788 s each on 16 vCPUs (AMD EPYC, Intel Xeon)."]}